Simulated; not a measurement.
{"formula": "Ga3AlN4", "space_group": "Cm", "property": "doping limits", "method": {"name": "r²SCAN supercells of the charged native defects, at one k-point, corrected for their size, and set against HSE06's band edges", "program": "VASP 6.6.1, with our DFT code for the band edges and the permittivity, and pydefect 0.10.1 for the correction", "known_error": "Where two crystals' limits differed by 0.75 eV or more, the one with the lower value had reached the higher measured carrier density in 26 of 26 p-type pairs, mostly against three oxides, and 36 of 47 n-type ones, and in wide gaps the limits can be too hopeful by 0.7 eV or more."}, "notes": ["The limits are from vacancies of Ga, Al and N; interstitial Ga, Al and N; the antisites N on Ga, N on Al, Ga on N, Al on N and Ga on Al. Of the sites of N, only three were calculated. Net charges are in brackets, with any spin. With its electrons paired, each is taken at its usual charges, or, if it has none, at growing charges of both signs, up to one that is too great for it, and beyond 4 only as far as its ions' full charges lead. Unpaired electrons are tried where one of those states has a level for them. A listed state needn't be the defect's stable one anywhere in the gap, and at a high charge may include carriers that the host traps beside it. The supercell has 72 atoms, and its images lie 9.5 Å apart. There, at one mean-value k-point, away from Γ, VASP relaxed 175 defect structures with PBEsol, and then, with r²SCAN, each defect's best at each charge that it held. A relaxation stops, often at its first step in the second functional, once it is predicted to gain under 4 meV more in the first or 8 meV in the second, and that gain is counted. One that runs out of steps may have up to 50 meV left. The size correction (after Kumagai and Oba) uses a static permittivity of 9.0 to 10.1 by axis.", "A limit is the Fermi level at which the first of these native defects costs nothing, and says nothing of whether a dopant dissolves or is shallow.", "The remaining notes are on the crystal's structure and ground state.", "The gap in r²SCAN is typically 20 to 30% too narrow, by our tests."], "caution": "Some of these results are doubtful; see the notes after them.", "structure": {"cell": {"a": 11.647, "b": 3.164, "c": 5.477, "beta": 118.05}, "sites": [["Ga", "2a", 0, 0, 0], ["Ga", "2a", 0.2487, 0, 0.5817], ["Ga", "2a", 0.498, 0, 0.4964], ["Al", "2a", 0.7482, 0, 0.0808], ["N", "2a", 0.1908, 0, 0.1837], ["N", "2a", 0.4379, 0, 0.7712], ["N", "2a", 0.6879, 0, 0.6937], ["N", "2a", 0.9332, 0, 0.2651]], "relaxed_in": "r²SCAN", "starting_structure": "an ordered model of a disordered alloy, made by putting other elements into a structure from the Materials Project or the Crystallography Open Database and relaxing it with the learned potential PET-OMat"}, "values": {"host_band_gap_eV": 3.73, "p_type_limit_above_valence_band_eV": 0.27, "n_type_limit_below_conduction_band_eV": -0.87, "growth_for_these_limits": "the best for each doping"}, "ground_state": {"method": "r²SCAN", "program": "our DFT code", "energy_above_hull_meV_per_atom": 4, "magnetic_order": "none"}, "notes_on_the_results": {"notes": ["Aligned by the mean electrostatic potential, HSE06's valence-band top lies 0.59 eV below r²SCAN's, and its conduction-band bottom 0.26 eV above r²SCAN's, whose gap is 2.89 eV with the supercell's settings. The chemical potentials are bounded by the crystal's competing phases, calculated in our DFT code with r²SCAN at 0 K, and by N₂ at 1000 K and 1 bar, with free energies from CODATA and the NIST-JANAF tables. Any lower form of its own formula is ignored. These energies put the crystal 4 meV per atom above its competing phases of other formulas, which is within the functional's error, so it is taken as level with them, which narrows the chemical potentials' range or fixes them.", "p-type limit: 0.27 eV, counted from the valence-band top into the gap. With the Fermi level there, the N vacancy (3+) costs nothing. This is with chemical potentials, counted from the elements at 0 K, of −0.28 eV for Ga, −2.23 eV for Al and −1.03 eV for N, in equilibrium with N₂ gas at 1000 K and 1 bar, solid AlN from the Materials Project and solid GaN from the Materials Project.", "In that growth, with the Fermi level at the valence-band top, the formation energies, in the order in which the donors would pin it, are −0.82 eV for the N vacancy (3+), −0.47 eV for the N vacancy (2+, spin 1/2), −0.05 eV for the N vacancy (+), 0.65 eV for Ga on N (4+), 0.65 eV for interstitial Al (3+), 1.25 eV for interstitial Ga (3+), 2.16 eV for Al on N (5+, spin 1/2), 1.81 eV for Al on N (4+), 3.02 eV for Al on N (6+), 1.83 eV for Ga on N (3+, spin 1/2), 3.72 eV for Ga on N (6+), 3.43 eV for interstitial N (3+), 3.59 eV for Al on N (3+, spin 1/2), 3.38 eV for interstitial N (2+, spin 1/2), 3.39 eV for Ga on N (2+), 3.40 eV for interstitial Ga (2+, spin 1/2), 5.49 eV for Al on N (2+), 6.28 eV for N on Ga (2+), 6.62 eV for N on Al (2+), 4.34 eV for interstitial N (+, spin 1), 4.96 eV for Ga on N (+, spin 3/2), 5.75 eV for interstitial Ga (+), 6.89 eV for N on Ga (+, spin 1/2), 7.17 eV for N on Al (+, spin 1/2) and 8.14 eV for Al on N (+, spin 1/2). Where a defect costs more at a greater charge, by these energies it never takes that charge with the Fermi level in the gap. Around the N vacancy (3+), its 4 nearest Ga (at first 1.94 Å away) move about 0.4 Å outwards.", "n-type limit: −0.87 eV, counted from the conduction-band bottom into the gap, and so inside the band. Only with the Fermi level there would the Al vacancy (3−) cost nothing. This is with chemical potentials, counted from the elements at 0 K, of 0.00 eV for Ga, −1.96 eV for Al and −1.31 eV for N, in equilibrium with elemental Ga, solid AlN from the Materials Project and solid GaN from the Materials Project.", "In that growth, with the Fermi level at the conduction-band bottom, the formation energies, in the order in which the acceptors would pin it, are 2.61 eV for the Al vacancy (3−), 2.64 eV for the Ga vacancy (3−), 4.14 eV for the N vacancy (3−), 3.18 eV for the N vacancy (2−, spin 1/2), 3.69 eV for the Ga vacancy (2−, spin 1/2), 3.75 eV for the Al vacancy (2−, spin 1/2), 8.98 eV for N on Ga (4−), 6.78 eV for interstitial N (3−), 9.15 eV for N on Al (4−), 2.47 eV for the N vacancy (−), 8.11 eV for N on Al (3−, spin 1/2), 5.52 eV for Ga on N (2−), 8.32 eV for N on Ga (3−, spin 1/2), 6.74 eV for interstitial N (2−, spin 1/2), 8.05 eV for N on Al (2−), 8.08 eV for N on Ga (2−), 8.99 eV for Al on N (2−), 5.10 eV for interstitial N (−), 5.65 eV for Ga on N (−, spin 1/2), 8.10 eV for N on Ga (−, spin 1/2), 8.28 eV for N on Al (−, spin 1/2) and 8.99 eV for Al on N (−, spin 1/2). Where a defect costs more at a greater charge, by these energies it never takes that charge with the Fermi level in the gap. Around the Al vacancy (3−), its 4 nearest N (at first 1.90 Å away) move about 0.2 Å outwards.", "HSE06 often falls short in a gap this wide. DD-RSH-CAM, a hybrid whose exact exchange follows the crystal's screening in r²SCAN, puts the band edges 4.3 eV apart, by our DFT code and without spin–orbit coupling. With its edges in place of HSE06's, the same defects would give a p-type limit of 0.72 eV and an n-type limit of −0.78 eV. In our tests on four oxides and nitrides, published n-type limits lay within about 0.2 eV of DD-RSH-CAM's, and three p-type ones between the two hybrids'.", "N on Ga (4+), N on Ga (3+), N on Al (4+), N on Al (3+) and Ga on N (5+) are left out, since each doesn't hold that charge here, and takes electrons from the valence band or from distant atoms. N on Ga (6−), N on Ga (5−), N on Al (6−), N on Al (5−), Ga on N (4−), Ga on N (3−), Ga on Al (2−), Ga on Al (−), Al on N (4−) and Al on N (3−) are left out, since each doesn't hold that charge here, and gives electrons to the conduction band or to distant atoms. Whether a defect holds a charge was tested only in PBEsol or r²SCAN, so a state that is left out might be held with the Fermi level between r²SCAN's band edge and HSE06's. Both limits lie beyond r²SCAN's own band edges, so such a state could pin the Fermi level sooner. Far inside a band, a charge state that wasn't calculated can form first. So may one that the defect doesn't hold at the band's edge. Such a limit can therefore be too hopeful, by up to about 1 eV.", "Another form of this crystal is 1 meV per atom lower, so this one may be unstable to a distortion that this supercell can't hold."]}, "run_times": {"this_property": ["Our DFT code, r²SCAN single point (8 atoms, 120 k-points): 7 s on 4 vCPUs (AMD EPYC).", "Our DFT code, HSE06 single point (8 atoms, 135 k-points): 28 s on 16 vCPUs (AMD EPYC).", "Our DFT code, r²SCAN single point with band energies (8 atoms, 243 k-points, bands at 4 k-points): 7 s on 4 vCPUs (AMD EPYC).", "Our DFT code, r²SCAN DFPT Γ-point phonons, permittivity and Born charges with their ground state (8 atoms, 200 k-points, further k-points of its own for the field's response): 19 s on 16 vCPUs (AMD EPYC).", "pydefect, finite-size charge corrections, 224 runs: 2 to 4 s each on 4 vCPUs, summing to 8.9 min.", "Our DFT code, r²SCAN DFPT permittivity and Born charges with their ground state (8 atoms, 200 k-points, further k-points of its own for the field's response): 10 s on 16 vCPUs (AMD EPYC).", "Our DFT code, RPA@r²SCAN dielectric matrix at one q-point with its ground state (8 atoms, 6 k-points, 799 empty bands, 150 eV screening cutoff): 14 s on 4 vCPUs (AMD EPYC).", "Our DFT code, DD-RSH-CAM single point (8 atoms, 135 k-points): 35 s on 16 vCPUs (AMD EPYC).", "Its runs, timed or not, include those on the perfect crystal, and any on an element, but not those behind its hull of competing phases."]}}